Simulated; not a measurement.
{"formula": "Sr2CoScAsO3", "space_group": "P4/nmm", "property": "magnetic ordering temperature, exchange couplings and magnons", "method": {"name": "r²SCAN linear response, with a classical Monte Carlo", "program": "The DFT code and UppASD 6.0.2"}, "notes": ["These values belong to the calculated collinear order, which may well not be the real one, and another order would have others.", "The spins are turned slightly, with all the electrons free to relax, and the energy is mapped on E = −Σ J e·e over pairs of unit vectors, so a positive J favours parallel spins.", "The Curie–Weiss temperature is much rougher than an ordering temperature, and can have the wrong sign where couplings compete.", "A coupling's neighbours are the number of such pairs that an atom of its first site has, on average.", "The remaining notes are on the crystal's structure and ground state.", "Without a U, r²SCAN can turn an insulating oxide or halide with moments into a metal.", "r²SCAN can give a metal moments that are too large, or that the real one lacks, and can choose the wrong order."], "caution": "Some of these results are doubtful; see the notes after them.", "structure": {"origin_choice": 2, "cell": {"a": 4.047, "c": 15.477}, "sites": [["Sr", "2c", 0.25, 0.25, 0.1821], ["Sr", "2c", 0.25, 0.25, 0.4124], ["Co", "2a", 0.75, 0.25, 0], ["Sc", "2c", 0.25, 0.25, 0.6957], ["As", "2c", 0.25, 0.25, 0.9258], ["O", "2c", 0.25, 0.25, 0.5679], ["O", "4f", 0.75, 0.25, 0.2828]], "relaxed_in": "r²SCAN", "starting_structure": "a calculated one from the Open Quantum Materials Database"}, "values": {"curie_temperature_K": 32, "mean_field_temperature_K": 45, "curie_weiss_temperature_K": 45, "model_keeps_the_order": true, "magnon_bandwidth_meV": 93, "mean_spins_with_what_they_induce_μB": {"Co": 0.6}, "chief_couplings": [{"pair": "Co–Co", "distance_Å": 2.86, "neighbours": 4, "J_meV": -1.07}, {"pair": "Co–Co", "distance_Å": 4.05, "neighbours": 4, "J_meV": -1.4}, {"pair": "Co–Co", "distance_Å": 6.4, "neighbours": 8, "J_meV": 0.75}, {"pair": "Co–Co", "distance_Å": 8.09, "neighbours": 4, "J_meV": 0.85}, {"pair": "Co–Co", "distance_Å": 8.58, "neighbours": 4, "J_meV": 1.67}, {"pair": "Co–Co", "distance_Å": 9.05, "neighbours": 8, "J_meV": 0.65}]}, "measured": ["Measured: Curie temperature 48 K (Sr2GaO3CuS type, polycrystal).", "Measured: Curie-Weiss temperature 78 K (polycrystal, Curie-Weiss fit)."], "ground_state": {"method": "r²SCAN", "program": "dft", "energy_above_hull_meV_per_atom": 0, "magnetic_order": "ferromagnetic", "kind_of_order_is_decided_in_this_method": false}, "notes_on_the_results": {"notes": ["An oxide or a halide without a gap is often a false metal, whose couplings can be far from the real crystal's.", "In this calculation it is a metal.", "All of one atom's couplings add up to: Co +11.6 meV. The model fades them out between 12 and 24 Å, and each sum is of the faded ones, though the chief couplings are given whole.", "In the model this order is stable against every small turn, so no spiral, canting or other order lies lower. But the DFT code, with all the couplings that its k-mesh gives and none faded out, warned that the order is unstable. So it is doubtful that the order holds, though the model keeps it.", "In one direction its order has next to no stiffness, since its layers or chains are hardly coupled or since couplings cancel, and a lone layer or chain of such spins never quite orders. So the Monte Carlo's figure is only an estimate: the temperature at which the order spreads across the finite sample that was simulated, or across one of its layers. Whether and where the real crystal orders would depend on its anisotropy and on quantum fluctuations, which are left out. Couplings that oppose this order cancel 58% of those that favour it. The Monte Carlo's figure is sensitive to errors in that share.", "The magnons are from linear spin-wave theory without anisotropy, and some spins twist almost freely, at least in one direction, so no stiffness is given for the long waves. The higher magnons would be broadened by the electrons' spin flips. The model holds these small moments at a fixed size, so its magnons may be far off.", "The response is on a k-mesh of 432 points, with a smearing of 0.1 eV.", "Moments this small change their size as they turn, which the model leaves out, so the temperatures may be wrong by a factor of two or more.", "A metal's distant couplings converge slowly. In our test on 142 metals of up to 16 atoms, by the force theorem, a k-mesh 1.5 times as fine, with the couplings faded out by 36 Å, changed the mean-field temperature by a median 1%. It changed those stiffnesses and magnon speeds that we would give as values by a median 3%, and one in ten by over 14%, and it reversed the order's stability against small turns in 9 of the metals.", "The remaining notes are on the crystal's structure and ground state.", "The magnetic order is undecided, since the lowest states are too close to rank with confidence."]}, "run_times": {"this_property": ["r²SCAN single point (16 atoms, 64 k-points, spin-polarised, light settings): 21 s on 4 vCPUs (AMD EPYC).", "r²SCAN single point with exchange couplings (16 atoms, 432 k-points, spin-polarised): 16 min on 8 vCPUs (Intel Xeon).", "UppASD, classical Heisenberg Monte Carlo temperature scan with the model's ground state and spin waves (2 spins and 494 couplings per cell, supercells of some thousands of spins): 3.4 min on 2 vCPUs (AMD EPYC).", "Together these used 2.3 vCPU-hours."]}}